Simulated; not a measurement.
{"formula": "Ba8Au2S", "space_group": "C2/m", "property": "plasma frequency and Fermi velocity", "method": {"name": "r²SCAN", "program": "The DFT code and BoltzTraP2 26.3.1", "known_error": "In our tests on 28 metals, its plasma frequencies missed the measured ones by 13% in the median and were mostly too high, most of all in the magnets Fe and FeSn, at 1.7 and 2.6 times the measured."}, "notes": ["BoltzTraP2 interpolated the bands from 788 irreducible k-points. The sums over the Fermi surface are at 300 K, without spin–orbit coupling. The plasma frequency is Drude's, unscreened. All electrons are taken to have one mean free path λ, which isn't calculated. Correlations that make electrons heavier are left out.", "These are the figures of the magnetic order that is given, and can change much with that order.", "The remaining notes are on the crystal's structure and ground state.", "r²SCAN can give a metal moments that are too large, or that the real one lacks, and can choose the wrong order."], "values": {"plasma_frequency_eV": 1.47, "rms_fermi_velocity_1e5_m_per_s": 2.52, "resistivity_times_mean_free_path_1e-16_ohm_m2": 61.7, "lowest_plasma_frequency_eV": 1.11, "highest_plasma_frequency_eV": 1.96, "resistivity_times_mean_free_path_along_best_axis_1e-16_ohm_m2": 36.0, "resistivity_times_mean_free_path_along_worst_axis_1e-16_ohm_m2": 97.9, "spin_polarisation_of_current_percent": -38}, "structure": {"cell": {"a": 14.749, "b": 11.059, "c": 6.91, "beta": 90.43}, "sites": [["Ba", "4i", 0.1731, 0, 0.7457], ["Ba", "4i", 0.3852, 0, 0.2618], ["Ba", "8j", 0.1009, 0.2051, 0.2398], ["Au", "4i", 0.3943, 0, 0.7634], ["S", "2a", 0, 0, 0]], "relaxed_in": "r²SCAN", "starting_structure": "a calculated one from the Alexandria database"}, "ground_state": {"method": "r²SCAN", "program": "dft", "energy_above_hull_meV_per_atom": 72, "magnetic_order": "ferromagnetic", "kind_of_order_is_decided_in_this_method": false}, "notes_on_the_results": {"notes": ["The plasma frequency is 1.96 eV at 2° from c, 1.20 at 2° from the normal to the bc plane and 1.11 along b, with a root mean square of 1.47.", "The resistivity times λ is 36.0 × 10⁻¹⁶ Ω m² at 3° from c, 93.8 at 3° from the normal to the bc plane and 97.9 along b, with a harmonic mean of 61.7.", "The mean plasma frequency is 0.82 eV for the majority spin and 1.23 eV for the minority spin, which add in squares. In these sums the two spins have 0.34 and 0.33 states per eV and atom, with root-mean-square velocities of 1.97 and 2.98 × 10⁵ m/s. With one relaxation time, the current's spin polarisation is 38%, in favour of the minority spin."]}, "run_times": {"this_property": ["r²SCAN single point with band energies, 8 runs (11 atoms, 192 k-points, spin-polarised): from 87 s (bands at 44 k-points) to 2.4 min (bands at 320 k-points) on 16 vCPUs (AMD EPYC), summing to 15 min.", "BoltzTraP2, band interpolation and Boltzmann transport, 4 runs (11 atoms): from 2 s (15 bands, 44 irreducible k-points) to 4 s (16 bands, 788 irreducible k-points) on 4 vCPUs (Intel Xeon), summing to 12 s.", "Together these used 4.1 vCPU-hours."]}}